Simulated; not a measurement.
{"formula": "La4CuZn3", "space_group": "P4/mmm", "property": "magnetic ground state among collinear orders", "method": {"name": "r²SCAN", "program": "dft", "known_error": "On metals with no moment on V to Ni or in an f shell in our tests, it told rightly whether a magnet has a net moment or is an antiferromagnet in 4 of 7, gave moments to 7 of 18 that have no magnetic order, and made weak magnets' moments several times too large. Its competing phases and elements may have used any of our builds. Put on one zero, their energies agreed within 0.13 meV per atom in nine of ten, but about one magnetic run in fifty ended in another state."}, "structure": {"cell": {"a": 3.738, "c": 14.832}, "sites": [["La", "2g", 0, 0, 0.1195], ["La", "2g", 0, 0, 0.3736], ["Cu", "1c", 0.5, 0.5, 0], ["Zn", "1d", 0.5, 0.5, 0.5], ["Zn", "2h", 0.5, 0.5, 0.2482]], "relaxed_in": "r²SCAN", "starting_structure": "a calculated one from the Alexandria database"}, "values": {"magnetic_order": "none", "kind_of_order_is_decided_in_this_method": true, "net_moment_μB_per_formula_unit": 0.0}, "ground_state": {"method": "r²SCAN", "program": "dft", "energy_above_hull_meV_per_atom": 14}, "notes_on_the_results": {"notes": ["No lower state came from starting with parallel or opposed spins."]}}